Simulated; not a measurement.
{"formula": "Y6PtTe3Se2", "space_group": "C2/m", "property": "magnetic ground state among collinear orders", "method": {"name": "r²SCAN+rVV10", "program": "dft", "known_error": "On metals with no moment on V to Ni or in an f shell in our tests, it told rightly whether a magnet has a net moment or is an antiferromagnet in 4 of 7, gave moments to 7 of 18 that have no magnetic order, and made weak magnets' moments several times too large. Its competing phases and elements may have used any of our builds. Put on one zero, their energies agreed within 0.13 meV per atom in nine of ten, but about one magnetic run in fifty ended in another state."}, "notes": ["The moments are spins alone, and a site's is that within a sphere whose radius is about 0.4 of its atom's shortest bond.", "A label such as Y1 counts that element's sites, in the structure's order.", "The values with spin–orbit coupling rest on a further run, with no atom moved and the spins started along c. All the others leave it out.", "This is the lowest state found from eight collinear starts."], "caution": "Some of these results are doubtful; see the notes after them.", "structure": {"cell": {"a": 18.57, "b": 4.129, "c": 8.633, "beta": 104.42}, "sites": [["Y", "4i", 0.1547, 0, 0.0919], ["Y", "4i", 0.1712, 0, 0.5683], ["Y", "4i", 0.4981, 0, 0.781], ["Pt", "2a", 0, 0, 0], ["Te", "2c", 0, 0, 0.5], ["Te", "4i", 0.3275, 0, 0.1686], ["Se", "4i", 0.3318, 0, 0.6635]], "relaxed_in": "r²SCAN+rVV10", "starting_structure": "a calculated one from the Alexandria database"}, "values": {"magnetic_order": "ferromagnetic", "kind_of_order_is_decided_in_this_method": false, "net_moment_μB_per_formula_unit": 0.45, "magnetisation_T": 0.016, "site_moments_μB": {"Y1": 0.03, "Y3": 0.04}, "spin_polarisation_at_fermi_level_percent": -7, "with_spin_orbit": {"net_spin_moment_μB_per_formula_unit": 0.11}, "without_it_on_the_same_k_points": {"net_spin_moment_μB_per_formula_unit": 0.34}}, "ground_state": {"method": "r²SCAN+rVV10", "program": "dft", "energy_above_hull_meV_per_atom": 27}, "notes_on_the_results": {"notes": ["Its moments are too faint for the states to be ranked, so the kind of order isn't decided.", "The polarisation is averaged over about 0.1 eV, and is negative since it favours the minority spin.", "The pairs that Te bridges at over 140° are Y–Te–Y at 6.27 Å (176°) and 6.39 Å (180°). DFT often gives a metal weak moments that the real one lacks, so this one's may not be real."]}}